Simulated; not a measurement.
{"formula": "Mn3VS8", "space_group": "P6_3mc", "property": "magnetic moments under pressure", "method": {"name": "r²SCAN, from cells of slightly less and more volume with the shape and atoms relaxed, at 0 K", "program": "dft", "known_error": "In our tests of r²SCAN on three strongly magnetic metals, the net moment's fall with pressure was within 12% of the measured one in two of them, but three times too small in YFe₂, and in 29 crystals whose d ln m/d ln V was 1 or more, another meta-GGA found no magnetic order in half, and typically differed by a factor of two in the rest."}, "notes": ["r²SCAN can give V, Cr or Mn moments that are too large, or that the real metal lacks, and may then make it far too soft. In one test, on ten metals in which a third or more of the atoms were of those elements and had at least 1 μB, three bulk moduli were 24 to 43% below the measured ones, and the rest within 18%.", "The remaining notes are on the crystal's structure and ground state.", "Without a U, r²SCAN can turn an insulating sulfide or selenide with moments into a metal, as r²SCAN did GaV₄S₈ in our tests, though most such metals had no gap in HSE06 either.", "r²SCAN can give a metal moments that are too large, or that the real one lacks, and can choose the wrong order."], "caution": "Some of these results are doubtful; see the notes after them.", "structure": {"cell": {"a": 6.82, "c": 10.769}, "sites": [["Mn", "6c", 0.1695, 0.8305, 0], ["V", "2b", "1/3", "2/3", 0.2713], ["S", "2a", 0, 0, 0.1163], ["S", "2b", "1/3", "2/3", 0.8802], ["S", "6c", 0.1635, 0.8365, 0.3779], ["S", "6c", 0.4907, 0.5093, 0.1256]], "relaxed_in": "r²SCAN", "starting_structure": "a calculated one from the Alexandria database"}, "values": {"log_moment_slope_with_log_volume": 0.8, "hydrostatic_bulk_modulus_GPa": 62.5}, "ground_state": {"method": "r²SCAN", "program": "dft", "energy_above_hull_meV_per_atom": 70, "magnetic_order": "ferromagnetic"}, "notes_on_the_results": {"notes": ["With 2% less and more volume (steps of 0.02 in ln V), and the shape and atoms relaxed, in the same magnetic order, the pressure changes by +1.31 and −1.19 GPa, which is a bulk modulus of 62.5 GPa. Each 1% of volume changes a by 0.32% and c by 0.37%.", "The integral of the spin density's size, which is 1.11 μB per atom, changes by −1.57% when squeezed and by +1.62% when stretched, so d ln m/d ln V is 0.80. The net moment doesn't change.", "Its elastic constants didn't settle whether the structure is mechanically stable, and these results are for it with its symmetry kept.", "The remaining notes are on the crystal's structure and ground state.", "The V ions lie on a symmetry axis and, by a rough count from the net moment, may have their d level partly filled, and no run started from a Jahn–Teller distortion that alternates from ion to ion. So r²SCAN could have missed a gap that needs such a distortion, or an order of the orbitals or charges."]}, "run_times": {"this_property": ["r²SCAN relaxation in a fixed cell, 5 runs (24 atoms, 320 k-points, spin-polarised): from 49 s (1 step) to 94 s (5 steps) on 16 vCPUs (AMD EPYC), summing to 6.4 min."]}}